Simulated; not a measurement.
{"formula": "CrNb2Se4", "space_group": "C2/m", "property": "surface energy and work function", "of": {"face": "(2 0 -1)", "termination": "Se, with Se at 0.26 Å and Nb at 0.57 Å beneath it as cut"}, "method": {"name": "r²SCAN on a slab", "program": "dft", "known_error": "In our r²SCAN tests on four faces of Fe and Ni, work functions were 0.25 to 1.0 eV too low, and Fe's mean surface energy matched measurement; other magnets' are untested."}, "notes": ["Those differ slightly, which adds to the error of any difference between the runs, and can by itself fail a check.", "The slab was started in the crystal's magnetic order, and no other was tried at the face.", "The surface stress is rough: in our test on one face of a metal, it went from 0.8 to 1.9 N/m with the mesh and the thickness.", "The moments are sizes, for each element's outermost atoms, however deep those lie. Each is within a sphere whose radius is about 0.4 of its atom's shortest bond, so a change in that bond at the face changes the value by that alone.", "The cut breaks 8.0 Nb–Se (2.88 Å) bonds per nm², for the two new faces together.", "The slab is bare and stoichiometric. A learned potential (PET-OMat) chose its cut and starting positions, from which r²SCAN relaxed it. A reconstruction may have been missed, and no other thickness was tried.", "The remaining notes are on the crystal's structure and ground state.", "Without a U, r²SCAN can turn an insulating sulfide or selenide with moments into a metal, as r²SCAN did GaV₄S₈ in our tests, though most such metals had no gap in HSE06 either.", "r²SCAN can give a metal moments that are too large, or that the real one lacks, and can choose the wrong order.", "r²SCAN puts the magnetic metals Cr, Fe and Co too low in energy beside many of their compounds, so this crystal's energy above the hull may be too high."], "caution": "Some of these results are doubtful; see the notes after them.", "structure": {"cell": {"a": 13.767, "b": 3.517, "c": 6.366, "beta": 115.23}, "sites": [["Cr", "2a", 0, 0, 0], ["Nb", "4i", 0.2568, 0, 0.3232], ["Se", "4i", 0.1023, 0, 0.4503], ["Se", "4i", 0.3635, 0, 0.0197]], "relaxed_in": "r²SCAN", "starting_structure": "a measured one from the Crystallography Open Database", "slab": {"atoms": 28, "thickness_A": 11.1, "surface_cell": {"a": 3.52, "b": 14.22, "gamma": 90.0}}}, "values": {"surface_energy_J_per_m2": 0.31, "work_function_eV": 4.73, "tensile_surface_stress_averaged_over_directions_N_per_m": 0.9, "outer_atoms_move_out_from_slab_middle_A": {"Se": -0.01}, "moment_within_spheres_of_topmost_atoms_μB": {"Cr": 3.31}, "their_moment_within_spheres_in_the_crystal_μB": {"Cr": 3.28}}, "ground_state": {"method": "r²SCAN", "program": "dft", "energy_above_hull_meV_per_atom": 19, "magnetic_order": "antiferromagnetic"}, "notes_on_the_results": {"notes": ["The atoms of so soft a crystal can stay where the learned potential left them, with forces under the limit, so the outer atoms' moves are unsure."]}, "run_times": {"this_property": ["The learned potential PET-OMat, first guess at the structure, which DFT may not use (14 atoms): 12 s on 4 vCPUs (AMD EPYC).", "The learned potential PET-OMat, screening and relaxations of candidate slabs, 3 runs (at most 96 atoms): from 58 s (1 face) to 3.7 min (15 faces) on 16 vCPUs, summing to 6.6 min.", "r²SCAN relaxation in a fixed cell, 3 runs (spin-polarised, cell with vacuum): from 49 s (28 atoms, 33 k-points, 5 steps) to 5.0 min (28 atoms, 44 k-points, 6 steps) on 16 vCPUs (AMD EPYC), summing to 8.6 min.", "r²SCAN single point, 4 runs (spin-polarised): from 58 s (28 atoms, 64 k-points, cell with vacuum) to 3.4 min (28 atoms, 440 k-points) on 16 vCPUs (AMD EPYC), summing to 8.9 min.", "r²SCAN single point (56 atoms, 40 k-points, spin-polarised, cell with vacuum): 9.2 min on 32 vCPUs (AMD EPYC).", "r²SCAN single point (28 atoms, 80 k-points, spin-polarised, cell with vacuum): 25 min on 16 vCPUs (AMD EPYC).", "Together these used 18 vCPU-hours.", "These runs were for 3 cuts of its faces together."]}}